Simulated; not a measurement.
{"formula": "Ba3CrTi2O9", "space_group": "C2/m", "property": "electric field gradients and quadrupole couplings", "method": {"name": "r²SCAN+U (U = 1 eV on Cr and 1.4 eV on Ti)", "program": "dft", "known_error": "In our tests on 74 crystals, none a known magnet or with a U, 83 quadrupole couplings lay typically 10% from the measured ones, but small ones can be far off, and in four salts with nearly degenerate d orbitals Fe's Mössbauer splittings were mostly 1.6 to 3 times too large."}, "notes": ["The gradients are for atoms at rest. Vzz is the tensor's principal value of largest size. A coupling is the size of eQVzz/h, for the isotope's tabulated quadrupole moment Q (Stone, IAEA, INDC(NDS)-0833, 2021). A site's number counts its element's sites in the structure's order.", "The gradients are those of the magnetic state, whose order, uneven filling of the orbitals or slight distortion can give a site a gradient or an asymmetry that the structure's symmetry forbids. Where it makes a site's atoms differ, the largest is given. An NQR line leaves out the hyperfine field of that order, which would split it.", "The remaining notes are on the crystal's structure and ground state.", "r²SCAN+U can choose the wrong magnetic order, or give one to a crystal that really has none.", "With a U, an order of the d orbitals can distort a crystal far more than it really does."], "caution": "The crystal's structure or ground state is in some doubt; see the notes after the results.", "values": {"sites": {"Ba1": {"Vzz_1e21_V_per_m2": 1.64, "asymmetry": 0.3, "isotope": "137Ba", "quadrupole_coupling_size_MHz": 9.36, "highest_NQR_line_MHz": 4.75}, "Ba2": {"Vzz_1e21_V_per_m2": 2.12, "asymmetry": 0.1, "isotope": "137Ba", "quadrupole_coupling_size_MHz": 12.1, "highest_NQR_line_MHz": 6.06}, "Cr": {"Vzz_1e21_V_per_m2": -5.99, "asymmetry": 0.02, "isotope": "53Cr", "quadrupole_coupling_size_MHz": 21.7, "highest_NQR_line_MHz": 10.9}, "Ti": {"Vzz_1e21_V_per_m2": -2.06, "asymmetry": 0.03, "Vzz_axis": "towards a neighbouring O", "isotope": "49Ti", "quadrupole_coupling_size_MHz": 12.3, "highest_NQR_line_MHz": 2.64}, "O1": {"Vzz_1e21_V_per_m2": 3.47, "asymmetry": 0.01, "isotope": "17O", "quadrupole_coupling_size_MHz": 2.15, "highest_NQR_line_MHz": 0.645}, "O2": {"Vzz_1e21_V_per_m2": 3.7, "asymmetry": 0.32, "isotope": "17O", "quadrupole_coupling_size_MHz": 2.29, "highest_NQR_line_MHz": 0.673}, "O3": {"Vzz_1e21_V_per_m2": 5.93, "asymmetry": 0.0, "isotope": "17O", "quadrupole_coupling_size_MHz": 3.67, "highest_NQR_line_MHz": 1.1}, "O4": {"Vzz_1e21_V_per_m2": 5.68, "asymmetry": 0.72, "isotope": "17O", "quadrupole_coupling_size_MHz": 3.51, "highest_NQR_line_MHz": 0.973}}}, "structure": {"cell": {"a": 9.765, "b": 5.601, "c": 6.883, "beta": 90.5}, "sites": [["Ba", "2a", 0, 0, 0], ["Ba", "4i", 0.3336, 0, 0.6647], ["Cr", "2c", 0, 0, 0.5], ["Ti", "4i", 0.3311, 0, 0.168], ["O", "2b", 0, 0.5, 0], ["O", "4e", 0.25, 0.25, 0], ["O", "4i", 0.1705, 0, 0.3314], ["O", "8j", 0.0802, 0.2438, 0.6626]], "relaxed_in": "r²SCAN+U (U = 1 eV on Cr and 1.4 eV on Ti)", "starting_structure": "a calculated one from the Alexandria database"}, "ground_state": {"method": "r²SCAN+U", "program": "dft", "energy_above_hull_meV_per_atom": 42, "magnetic_order": "antiferromagnetic"}, "notes_on_the_results": {"notes": ["The remaining notes are on the crystal's structure and ground state.", "The crystal's structure is within 0.1 Å of space group P-3m1.", "The crystal's relaxation began in space group P-3m1 with 15 atoms in the primitive cell, and didn't keep that symmetry.", "The electrons with a U may settle in several states, and this is the lowest that a search found in this cell.", "In our tests on oxides of tetravalent or pentavalent Cr, so narrow a gap in r²SCAN with a U was typically a quarter of HSE06's. So it may be several times too narrow, though the only one that we could set against measurement was too wide."]}, "run_times": {"this_property": ["r²SCAN+U single point with electric field gradients (30 atoms, 240 k-points, spin-polarised): 2.2 min on 16 vCPUs (AMD EPYC)."]}}